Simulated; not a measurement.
{"formula": "Nb12MoSn3", "space_group": "Pmmm", "property": "plasma frequency and Fermi velocity", "method": {"name": "r²SCAN", "program": "The DFT code and BoltzTraP2 26.3.1", "known_error": "In our tests on 28 metals, its plasma frequencies missed the measured ones by 13% in the median and were mostly too high, most of all in the magnets Fe and FeSn, at 1.7 and 2.6 times the measured."}, "notes": ["BoltzTraP2 interpolated the bands from 2197 irreducible k-points. The sums over the Fermi surface are at 300 K, without spin–orbit coupling. The plasma frequency is Drude's, unscreened. All electrons are taken to have one mean free path λ, which isn't calculated. Correlations that make electrons heavier are left out."], "structure": {"cell": {"a": 5.273, "b": 5.287, "c": 10.543}, "sites": [["Nb", "2i", 0.2588, 0, 0], ["Nb", "2j", 0.249, 0, 0.5], ["Nb", "2r", 0, 0.5, 0.1175], ["Nb", "2r", 0, 0.5, 0.3715], ["Nb", "4v", 0.5, 0.2575, 0.2434], ["Mo", "1f", 0.5, 0.5, 0], ["Sn", "1h", 0.5, 0.5, 0.5], ["Sn", "2q", 0, 0, 0.25]], "relaxed_in": "r²SCAN", "starting_structure": "a calculated one from the Alexandria database"}, "values": {"plasma_frequency_eV": 2.67, "rms_fermi_velocity_1e5_m_per_s": 2.49, "resistivity_times_mean_free_path_1e-16_ohm_m2": 18.6, "lowest_plasma_frequency_eV": 2.44, "highest_plasma_frequency_eV": 2.84, "resistivity_times_mean_free_path_along_best_axis_1e-16_ohm_m2": 17.5, "resistivity_times_mean_free_path_along_worst_axis_1e-16_ohm_m2": 19.9}, "ground_state": {"method": "r²SCAN", "program": "dft", "energy_above_hull_meV_per_atom": 0, "magnetic_order": "none"}, "notes_on_the_results": {"notes": ["The plasma frequency is 2.84 eV along a, 2.71 along c and 2.44 along b, with a root mean square of 2.67. On their own k-mesh, these sums have 0.81 states per eV and atom at the Fermi level.", "The resistivity times λ is 17.5 × 10⁻¹⁶ Ω m² along c, 18.7 along a and 19.9 along b, with a harmonic mean of 18.6."]}, "run_times": {"this_property": ["r²SCAN single point with band energies, 11 runs (16 atoms, 144 k-points): from 15 s (bands at 60 k-points) to 48 s (bands at 733 k-points) on 16 vCPUs (AMD EPYC), summing to 6.8 min.", "BoltzTraP2, band interpolation and Boltzmann transport, 5 runs (16 atoms): from 3 s (13 bands, 60 irreducible k-points) to 26 s (14 bands, 2,197 irreducible k-points) on 4 vCPUs (AMD EPYC), summing to 42 s.", "Together these used 1.9 vCPU-hours."]}}